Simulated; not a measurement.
{"formula": "Sr2CaO3", "space_group": "P-3m1", "property": "point defect", "of": {"defect": "Cl on O's site", "site": ["O", "2d", "1/3", "2/3", 0.8459]}, "method": {"name": "r²SCAN supercell at one k-point, searched from several starting structures in PBEsol, corrected for its size, and set against HSE06's band edges", "program": "VASP 6.6.1, with our DFT code for the band edges and the permittivity, and pydefect 0.10.1 for the correction"}, "notes": ["Charges from +1 to −1 were calculated, in a supercell of 54 atoms whose images lie 10.7 Å apart. There, at one mean-value k-point, away from Γ, VASP relaxed eleven defect structures with PBEsol, and then, with r²SCAN, the best at each charge that the defect held. A relaxation stops, often at its first step in the second functional, once it is predicted to gain under 4 meV more in the first or 8 meV in the second, and that gain is counted. One that runs out of steps may have up to 50 meV left. The size correction (after Kumagai and Oba) uses a static permittivity of 16.2 to 16.4 by axis. Of two sites it is on the one that is lowest at a charge of +1, by 0.22 eV in PBEsol. Its other charges were started only there, and on another site its levels may differ.", "The remaining notes are on the crystal's structure and ground state.", "The gap in r²SCAN is typically 20 to 30% too narrow, by our tests."], "caution": "Some of these results are doubtful; see the notes after them.", "structure": {"cell": {"a": 3.561, "c": 8.746}, "sites": [["Sr", "2d", "1/3", "2/3", 0.327], ["Ca", "1a", 0, 0, 0], ["O", "1b", 0, 0, 0.5], ["O", "2d", "1/3", "2/3", 0.8459]], "relaxed_in": "r²SCAN", "starting_structure": "a calculated one from the Open Quantum Materials Database"}, "values": {"host_band_gap_eV": 4.87, "stable_charges": [1, 0], "transition_levels": [{"charges": "+1/0", "above_valence_band_eV": 4.84, "below_conduction_band_eV": 0.03, "kind": "shallow donor"}], "formation_energy_with_fermi_level_at_valence_band_top_eV": {"+1": -2.44, "0": 2.41}, "formation_energy_with_fermi_level_in_mid_gap_eV": 0.0, "growth_for_these_energies": {"favours_the_defect": "most", "chemical_potentials_from_elements_at_0_K_eV": {"Cl": -4.38, "O": -5.95}, "in_equilibrium_with": ["the phases into which the crystal would decompose, in its place", "elemental Sr", "solid SrO from the Materials Project", "solid Sr₄OCl₆ from the Materials Project"]}}, "ground_state": {"method": "r²SCAN", "program": "our DFT code", "energy_above_hull_meV_per_atom": 25, "magnetic_order": "none"}, "notes_on_the_results": {"notes": ["Aligned by the mean electrostatic potential, HSE06's valence-band top lies 0.74 eV below r²SCAN's, and its conduction-band bottom 0.32 eV above r²SCAN's, whose gap is 3.81 eV with the supercell's settings. Unless it is said below, a deep level stays put while those edges move, so its depth changes by that edge's shift.", "The level (+1/0) is shallow: no deeper state of its electron was found by a search that began in PBEsol, and a hydrogen-like model with a calculated band mass of 0.53 free-electron masses binds it by roughly 0.027 eV.", "At a charge of +1, it has 3 Ca at 2.66 Å and 3 Sr at 2.79 Å, where O had 3 Ca at 2.46 Å and 3 Sr at 2.55 Å.", "These energies put the crystal 25 meV per atom above its competing phases of other formulas, which is within the functional's error, so it is taken as level with them, which narrows the chemical potentials' range or fixes them.", "At a charge of −1 the extra electrons spread widely from each of the search's usual starting structures that settled in PBEsol, whose conduction band lies too low. So four distorted starting structures were relaxed again at a k-point where that band lies 0.39 eV higher. None gave a settled structure with those electrons localised in the gap. A DX centre isn't ruled out.", "Cl₂ and O₂ are taken as no richer than at 1000 K and 1 bar, and all else is at 0 K. With the Fermi level less than 2.44 eV above the valence-band top its energy is below zero, so it would form until it had pushed the Fermi level back.", "Only the nearest neighbours are listed, so longer bonds may be left out. HSE06 often makes so wide a gap too narrow, by a few tenths of an eV or, in the widest, by over 2 eV, so levels may lie further from one edge or both than is given, and one just inside the true gap may be missed. The edges' error also passes into the formation energies of charged states, and of those with a shallow or localised carrier."], "on_the_method": {"known_error": "Twenty donors' levels were 0.15 eV from measured ones on average, but the seven deeper than 0.1 eV were 0.4 off and the worst 1.4; formation energies were 0.5 eV off for Schottky and Frenkel pairs, nearly all in halides, and a like calculation of neutral oxygen vacancies was 0.8 eV off."}}, "run_times": {"this_property": ["Our DFT code, r²SCAN single point (6 atoms, 144 k-points): 5 s on 4 vCPUs (AMD EPYC).", "Our DFT code, HSE06 single point with band energies (6 atoms, 81 k-points, bands at 1 k-point): 13 s on 16 vCPUs (AMD EPYC).", "Our DFT code, r²SCAN single point with band energies (6 atoms, 243 k-points, bands at 4 k-points): 5 s on 4 vCPUs (AMD EPYC).", "Our DFT code, r²SCAN DFPT Γ-point phonons, permittivity and Born charges with their ground state (6 atoms, 144 k-points, further k-points of its own for the field's response): 26 s on 4 vCPUs (AMD EPYC).", "pydefect, finite-size charge corrections, 10 runs: 1 to 3 s each on 4 vCPUs (AMD EPYC), summing to 20 s.", "Its runs, timed or not, include those on the perfect crystal, and any on an element, but not those behind its hull of competing phases."]}}